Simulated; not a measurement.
{"formula": "CrMnRuSi", "space_group": "I-4m2", "property": "magnetic ground state among collinear orders", "method": {"name": "r²SCAN", "program": "dft", "known_error": "On metals of V to Ni other than oxides and halides in our tests, it told rightly whether a magnet has a net moment or is an antiferromagnet in 82 of 96, made strong magnets' net moments 14% too large on average, and gave moments to 13 of 22 that have no magnetic order. Its competing phases and elements may have used any of our builds. Put on one zero, their energies agreed within 0.13 meV per atom in nine of ten, but about one magnetic run in fifty ended in another state."}, "notes": ["The moments are spins alone, and a site's is that within a sphere whose radius is about 0.4 of its atom's shortest bond.", "Moments that are too large can reverse the polarisation's sign, as they do in iron.", "r²SCAN puts the magnetic metals Cr, Fe and Co too low in energy beside many of their compounds, so one that has been made can seem unstable, most of all where that element is among its competing phases.", "In our tests r²SCAN made most magnetic metals' net moments too large, a few by over half. A weak moment can be several times too large, and even a large one may not be real."], "caution": "Some of these results are doubtful; see the notes after them.", "structure": {"cell": {"a": 3.719, "c": 7.516}, "sites": [["Cr", "2a", 0, 0, 0], ["Mn", "2c", 0, 0.5, 0.25], ["Ru", "2d", 0, 0.5, 0.75], ["Si", "2b", 0, 0, 0.5]], "relaxed_in": "r²SCAN", "starting_structure": "a calculated one from the Open Quantum Materials Database"}, "values": {"magnetic_order": "ferrimagnetic", "kind_of_order_is_decided_in_this_method": true, "net_moment_μB_per_formula_unit": 0.8, "magnetisation_T": 0.18, "site_moments_μB": {"Cr": -2.76, "Mn": 3.32, "Ru": 0.37}, "spin_polarisation_at_fermi_level_percent": -39, "list_of_orders": [{"order": "the ground state's order (spins opposed in all of the Cr–Mn pairs at 2.64 Å and none of the Mn–Mn pairs at 3.72 Å)", "energy_meV_per_magnetic_atom": -317}, {"order": "spins opposed in 3/4 of the Cr–Mn pairs at 2.64 Å and none of the Mn–Mn pairs at 3.72 Å", "energy_meV_per_magnetic_atom": -252}, {"order": "spins opposed in half of the Cr–Mn pairs at 2.64 Å and none of the Mn–Mn pairs at 3.72 Å, with much smaller moments on Ru", "energy_meV_per_magnetic_atom": -190}, {"order": "parallel spins (1.4 μB on Cr)", "energy_meV_per_magnetic_atom": 0}]}, "ground_state": {"method": "r²SCAN", "program": "dft", "energy_above_hull_meV_per_atom": 101}, "notes_on_the_results": {"notes": ["By their coarse meshes of k-points, the list's energies can be several meV off.", "The polarisation is averaged over about 0.1 eV, and is negative since it favours the minority spin.", "The crystal's relaxation began in space group F-43m with 4 atoms in the primitive cell, and didn't keep that symmetry.", "Spins are opposed in all of the Cr–Mn pairs at 2.64 Å and in none of the Cr–Cr pairs at 3.72 Å.", "This is the lowest state found from 28 collinear starts. The list's distances and energies, per Cr or Mn atom, are from rougher runs with fewer k-points, on one structure close to the final one. With the two compared states relaxed and with the full k-points, this state lies 102 meV per Cr or Mn atom below the state that parallel spins led to. Some spins of a parallel start turned over by themselves, so there is no relaxed parallel state to compare with. The list leaves out further states."]}}